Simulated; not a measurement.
{"subject": "A step of wet etching: the Si–Si bond of Si(OH)₃–SiH₃, attacked in water by OH⁻, with no further water molecules", "context": "The cluster is a free molecule that stands for one site of silicon, with no lattice to hold it. The etchant is met in TMAH, KOH and ammonia baths. Clusters and etchants are crossed systematically, so this needn't be a workable etch, and one step's rate isn't a film's etch rate.", "cluster_smiles": "O[Si:1](O)(O)[SiH3:2]", "etchant_smiles": "[OH-:3]", "numbered_atoms": "1 is the centre, 2 leaves it, and 3 or an atom like it attacks. Protons on N, O, S and halogens are free to move, so the names are of the starting forms.", "total_charge": -1, "method": {"search": "A learned potential (OrbMol-v2), with a correction for the solvent that we fitted to DFT, searched at random for the complexes, intermediates and saddles, with protons passing directly or by way of the other molecules. It kept only paths on which the named etchant breaks the named bond, though a water may bind the centre too, and which leave the cluster's other bonds whole. So an attack by another of the molecules, on another bond or on a capping group may be faster. Most of that search ran on a quicker network that we taught to copy the potential, which then refined the lowest. All structures are closed shells, so no path by way of radicals, or of the solid's own electrons and holes, was searched.", "structures_and_vibrations": "B3LYP-D4 in PySCF, in a C-PCM continuum of water with SMD's radii (but at least 2 Å for metals), then converged the lowest candidates, followed each saddle downhill to both its ends by relaxations in short steps, and gave the vibrations, by differences of its forces. Its basis is def2-SVP on H to F, and def2-TZVP on heavier atoms without the main groups' f functions, with diffuse functions on N, chalcogens and halogens. Every structure, vibration and energy here is from DFT or beyond. ", "energies": "Final energies are single points by PySCF, in the def2-TZVPD basis with density fitting, in SMD's continuum of water at 25 °C, with SMD18's radii for Br and I and at least 2 Å for each metal. Elements past Kr have def2's scalar-relativistic core potentials, and there is no other relativity, no spin–orbit coupling and no counterpoise correction. The second continuum is C-PCM, with 1.2 times the van der Waals radii (1.32 Å for H, and at least 2.4 Å for metals) and no surface tensions. The values in a vacuum are on the same structures. There most ions with two or more negative charges don't bind their last electrons, which only the basis holds in. CCSD(T) is a composite estimate of its basis limit in a vacuum, with ωB97M-V's solvation energy added: Hartree–Fock in quadruple zeta, MP2's correlation extrapolated from triple and quadruple zeta (both by PySCF), and Psi4's DLPNO-CCSD(T) less its local MP2 in triple zeta, with its normal cut-offs, but for a tight one on pairs and looser ones on triples. The bases are jun-cc-pV(n+d)Z for H, B to F and Al to Cl, cc-pwCVnZ for the d block, and aug-cc-pwCVnZ less its highest diffuse shell for the heavier p block, with core potentials from Cu on. The d block's outer cores and the heavier p block's d shells are correlated, and other cores are frozen. On 14 small reactions of ours, the local approximation was 0.014 eV (0.6% of their mean size) from canonical CCSD(T) on average, and at most 0.04 eV (3%), and bound every complex a little too weakly.", "charges_and_bond_orders": "Charges, Wiberg's bond orders (both in intrinsic atomic orbitals) and frontier levels are ωB97M-V's in SMD. Atoms are numbered by their lines in that point's own structure, and angles are in degrees.", "free_energies": "A free energy adds to each method's energy the zero-point and thermal terms of a rigid rotor and harmonic oscillator, with Grimme's free-rotor entropy for soft modes, at 1 mol/L. Each state is the lowest arrangement that was found for it, with no symmetry number or entropy of conformers, so values are for one bond. Changes of conformer and of hydrogen bonds, the moves of protons away from an intermediate's centre or within the reactants' and products' complexes, and a metal's uptake of water are all taken to be fast.", "barriers_and_rates": "The barrier is the largest rise in free energy along the path, from the separate reactants, their complex, or any intermediate that is reached before that rise's top. B3LYP-D4, with estimated thermal terms, judges which minima off the path are so reached. But where such a minimum seemed deep enough to raise the barrier, and its way in lay within about 30 kJ/mol of that top, ωB97M-V at 25 °C settles it for all methods. Every method's barrier is along the path that is lowest by ωB97M-V, which needn't be its own lowest. Rates are Eyring's, with no tunnelling or recrossing. The continuum is that of pure water at 25 °C at every temperature, which is a rough stand-in for a hot or concentrated bath, and its own entropy is counted in the energy. Bringing molecules together costs a gas's entropy here, so a barrier from the separate reactants probably grows too fast with temperature, by roughly 15 kJ/mol in 100 K, and these rates give no reliable activation energy."}, "known_errors": "These calculations missed their check against measurements, in every method. On 31 measured rates of molecules in water, ωB97M-V's barriers are 13 kJ/mol (17%) off on average, which is over a hundredfold in rate. It orders 49 of 53 clearly different pairs of molecules' rates rightly, but its differences are about as far off as the measured ones are large. Against 19 etch rates of Si, Ge and their compounds, each taken as one site's barrier, it's 27 kJ/mol (30%) off, and orders only 16 of 21 clear pairs rightly, so it doesn't predict selectivities. Its 22 activation energies are 30 kJ/mol (51%) too low on average. No molecule tested an oxidation, fluoride's attack on Si, or any bond of Si or Ge but Si–O, and nothing tested HfO₂, ZrO₂, a low-k film or any III–V compound but AlN. For Si–Si and Si–H bonds, ωB97M-V's barriers are 4 kJ/mol (5%) off on average against five etch rates of silicon, in baths with no oxidant. The continuum alone hydrates a small ion too weakly, so with few waters the separate reactants lie too high, by tens of kJ/mol where there are none, and the levels above them are too low. The barrier can still be much higher, with so little water to carry a proton or hydrate the group that leaves. Water's own path also runs in such a bath, so a barrier above water's doesn't mean that this etchant slows the step. In our own tests, three new searches in place of the one, with an earlier and less thorough way of following them up, moved 102 barriers by 4 kJ/mol (6%) on average, 13 of them by over 10, and by at most 26. Converging and vibrating the structures again in a triple-zeta basis on every atom moved 21 smaller cases' barriers by 1.2 kJ/mol (1.4%) on average, and by at most 4. The forces leave out the grid's response. Adding it, on a finer grid, moved 34 structures' free energies by 0.3 kJ/mol on average (0.4% of a typical barrier), and by at most 3.", "separate_reactants": {"about": "The zero of every level is the cluster alone at 1 mol/L, and the etchant together with its waters at 1 mol/L, each in the continuum.", "cluster": {"centre": "Si2", "centre's_charge": 1.56, "centre's_neighbours": [{"atoms": "Si2–Si5", "group": "SiH₃, which leaves", "length_ang": 2.341, "bond_order": 0.9, "charge": 0.3}, {"atoms": "Si2–O1", "group": "OH", "length_ang": 1.649, "bond_order": 0.74, "charge": -0.91, "hydrogen_bonds_accepted": 0, "angle_from_the_leaving_atom": 114}, {"atoms": "Si2–O3", "group": "OH", "length_ang": 1.648, "bond_order": 0.76, "charge": -0.91, "hydrogen_bonds_accepted": 0, "angle_from_the_leaving_atom": 105}, {"atoms": "Si2–O4", "group": "OH", "length_ang": 1.649, "bond_order": 0.74, "charge": -0.91, "hydrogen_bonds_accepted": 0, "angle_from_the_leaving_atom": 114}], "highest_filled_eV": -10.131, "lowest_empty_eV": 0.69}, "etchant_with_its_waters": {"molecules": "OH⁻", "highest_filled_eV": -9.125}}, "mechanism": "associative: the centre takes a new group, and the bond breaks afterwards", "lowest_path_found": [{"point": "the reactants' complex", "molecules": "Si₂H₅O₃⁻ + H₂O", "free_energy_at_25_C_kJ_per_mol": {"ωB97M-V": -55.7, "PBE0-D3(BJ)": -60.1, "r²SCAN-D4": -64.9, "LC-ωPBE-D3(BJ)": -53.1, "CCSD(T)": -56.9, "ωB97M-V in C-PCM": -76.5}, "energy_without_thermal_terms_by_ωB97M-V_kJ_per_mol": -90.7, "centre": "Si2", "centre's_charge": 1.54, "centre's_neighbours": [{"atoms": "Si2–Si5", "group": "SiH₃, which leaves", "length_ang": 2.357, "bond_order": 0.84, "charge": 0.2}, {"atoms": "Si2–O1", "group": "OH", "length_ang": 1.676, "bond_order": 0.67, "charge": -0.94, "hydrogen_bonds_accepted": 0, "angle_from_the_leaving_atom": 108}, {"atoms": "Si2–O3", "group": "OH", "length_ang": 1.677, "bond_order": 0.67, "charge": -0.94, "hydrogen_bonds_accepted": 0, "angle_from_the_leaving_atom": 108}, {"atoms": "Si2–O4", "group": "O", "length_ang": 1.581, "bond_order": 1.04, "charge": -1.15, "hydrogen_bonds_accepted": 1, "angle_from_the_leaving_atom": 111}]}, {"point": "saddle 1", "what": "Between the two ends of its descents, Si2–O6 forms.", "unstable_mode_per_cm": "144i", "that_mode_mostly_changes": ["Si2–O6"], "free_energy_at_25_C_kJ_per_mol": {"ωB97M-V": -2.9, "PBE0-D3(BJ)": -1.0, "r²SCAN-D4": -7.0, "LC-ωPBE-D3(BJ)": 3.2, "CCSD(T)": 0.7, "ωB97M-V in C-PCM": -26.7}, "energy_without_thermal_terms_by_ωB97M-V_kJ_per_mol": -42.9, "centre": "Si2", "centre's_charge": 1.54, "centre's_neighbours": [{"atoms": "Si2–Si5", "group": "SiH₃, which leaves", "length_ang": 2.33, "bond_order": 0.89, "charge": 0.28}, {"atoms": "Si2–O1", "group": "OH", "length_ang": 1.678, "bond_order": 0.7, "charge": -0.93, "hydrogen_bonds_accepted": 0, "angle_from_the_leaving_atom": 103}, {"atoms": "Si2–O3", "group": "OH", "length_ang": 1.666, "bond_order": 0.71, "charge": -0.94, "hydrogen_bonds_accepted": 0, "angle_from_the_leaving_atom": 116}, {"atoms": "Si2–O4", "group": "OH", "length_ang": 1.666, "bond_order": 0.71, "charge": -0.95, "hydrogen_bonds_accepted": 0, "angle_from_the_leaving_atom": 116}, {"atoms": "Si2–O6", "group": "OH", "length_ang": 2.455, "bond_order": 0.17, "charge": -1.11, "hydrogen_bonds_accepted": 0, "angle_from_the_leaving_atom": 81}]}, {"point": "intermediate 1", "what": "an adduct", "molecules": "Si₂H₇O₄⁻", "free_energy_at_25_C_kJ_per_mol": {"ωB97M-V": -39.4, "PBE0-D3(BJ)": -35.9, "r²SCAN-D4": -42.1, "LC-ωPBE-D3(BJ)": -32.9, "CCSD(T)": -36.7, "ωB97M-V in C-PCM": -63.3}, "energy_without_thermal_terms_by_ωB97M-V_kJ_per_mol": -85.5, "centre": "Si2", "centre's_charge": 1.56, "centre's_neighbours": [{"atoms": "Si2–Si5", "group": "SiH₃, which leaves", "length_ang": 2.37, "bond_order": 0.83, "charge": 0.21}, {"atoms": "Si2–O1", "group": "OH", "length_ang": 1.707, "bond_order": 0.66, "charge": -0.94, "hydrogen_bonds_accepted": 0, "angle_from_the_leaving_atom": 119}, {"atoms": "Si2–O3", "group": "OH", "length_ang": 1.783, "bond_order": 0.56, "charge": -0.97, "hydrogen_bonds_accepted": 0, "angle_from_the_leaving_atom": 89}, {"atoms": "Si2–O4", "group": "OH", "length_ang": 1.705, "bond_order": 0.67, "charge": -0.94, "hydrogen_bonds_accepted": 0, "angle_from_the_leaving_atom": 123}, {"atoms": "Si2–O6", "group": "OH", "length_ang": 1.793, "bond_order": 0.53, "charge": -0.98, "hydrogen_bonds_accepted": 0, "angle_from_the_leaving_atom": 90}]}, {"point": "saddle 2", "what": "Between the two ends of its descents, Si2–Si5 breaks.", "unstable_mode_per_cm": "119i", "that_mode_mostly_changes": ["Si2–Si5"], "free_energy_at_25_C_kJ_per_mol": {"ωB97M-V": -41.9, "PBE0-D3(BJ)": -40.0, "r²SCAN-D4": -43.9, "LC-ωPBE-D3(BJ)": -27.2, "CCSD(T)": -35.2, "ωB97M-V in C-PCM": -71.0}, "energy_without_thermal_terms_by_ωB97M-V_kJ_per_mol": -82.3, "note": "By ωB97M-V, with the thermal terms, it lies under a neighbouring minimum, and so is no barrier from that side.", "centre": "Si2", "centre's_charge": 1.76, "centre's_neighbours": [{"atoms": "Si2–Si5", "group": "SiH₃, which leaves", "length_ang": 2.865, "bond_order": 0.45, "charge": -0.13}, {"atoms": "Si2–O1", "group": "OH", "length_ang": 1.678, "bond_order": 0.7, "charge": -0.92, "hydrogen_bonds_accepted": 0, "angle_from_the_leaving_atom": 86}, {"atoms": "Si2–O3", "group": "OH", "length_ang": 1.674, "bond_order": 0.7, "charge": -0.92, "hydrogen_bonds_accepted": 0, "angle_from_the_leaving_atom": 85}, {"atoms": "Si2–O4", "group": "OH", "length_ang": 1.702, "bond_order": 0.63, "charge": -0.95, "hydrogen_bonds_accepted": 0, "angle_from_the_leaving_atom": 177}, {"atoms": "Si2–O6", "group": "OH", "length_ang": 1.679, "bond_order": 0.7, "charge": -0.92, "hydrogen_bonds_accepted": 0, "angle_from_the_leaving_atom": 86}]}, {"point": "intermediate 2", "what": "an intermediate with the bond broken and a new group on the centre", "molecules": "SiH₄O₄ + SiH₃⁻", "free_energy_at_25_C_kJ_per_mol": {"ωB97M-V": -79.2, "PBE0-D3(BJ)": -78.1, "r²SCAN-D4": -84.3, "LC-ωPBE-D3(BJ)": -60.4, "CCSD(T)": -74.1, "ωB97M-V in C-PCM": -112.9}, "energy_without_thermal_terms_by_ωB97M-V_kJ_per_mol": -108.6, "centre": "Si2", "centre's_charge": 1.95, "centre's_neighbours": [{"atoms": "Si2–Si5", "group": "SiH₃, which leaves", "length_ang": 4.123, "bond_order": 0, "charge": -0.29}, {"atoms": "Si2–O1", "group": "OH", "length_ang": 1.638, "bond_order": 0.75, "charge": -0.94, "hydrogen_bonds_accepted": 0, "angle_from_the_leaving_atom": 53}, {"atoms": "Si2–O3", "group": "OH", "length_ang": 1.638, "bond_order": 0.74, "charge": -0.92, "hydrogen_bonds_accepted": 0, "angle_from_the_leaving_atom": 132}, {"atoms": "Si2–O4", "group": "OH", "length_ang": 1.638, "bond_order": 0.74, "charge": -0.92, "hydrogen_bonds_accepted": 0, "angle_from_the_leaving_atom": 128}, {"atoms": "Si2–O6", "group": "OH", "length_ang": 1.641, "bond_order": 0.75, "charge": -0.94, "hydrogen_bonds_accepted": 0, "angle_from_the_leaving_atom": 55}], "imaginary_modes_counted_as_real_per_cm": ["36i"]}, {"point": "saddle 3", "what": "Between the two ends of its descents, H7 moves from O1 to Si5.", "unstable_mode_per_cm": "1138i", "that_mode_mostly_changes": ["O1–H7", "Si5–H7"], "free_energy_at_25_C_kJ_per_mol": {"ωB97M-V": -70.2, "PBE0-D3(BJ)": -69.9, "r²SCAN-D4": -83.2, "LC-ωPBE-D3(BJ)": -54.6, "CCSD(T)": -63.2, "ωB97M-V in C-PCM": -99.0}, "energy_without_thermal_terms_by_ωB97M-V_kJ_per_mol": -88.9, "centre": "Si2", "centre's_charge": 1.91, "centre's_neighbours": [{"atoms": "Si2–Si5", "group": "SiH₃, which leaves", "length_ang": 4.084, "bond_order": 0, "charge": -0.03}, {"atoms": "Si2–O1", "group": "OH", "length_ang": 1.599, "bond_order": 0.89, "charge": -1.04, "hydrogen_bonds_accepted": 0, "angle_from_the_leaving_atom": 42}, {"atoms": "Si2–O3", "group": "OH", "length_ang": 1.654, "bond_order": 0.71, "charge": -0.93, "hydrogen_bonds_accepted": 0, "angle_from_the_leaving_atom": 95}, {"atoms": "Si2–O4", "group": "OH", "length_ang": 1.656, "bond_order": 0.72, "charge": -0.93, "hydrogen_bonds_accepted": 0, "angle_from_the_leaving_atom": 147}, {"atoms": "Si2–O6", "group": "OH", "length_ang": 1.654, "bond_order": 0.71, "charge": -0.93, "hydrogen_bonds_accepted": 0, "angle_from_the_leaving_atom": 85}], "other_changing_bonds": [{"atoms": "O1–H7", "length_ang": 1.22, "bond_order": 0.4}, {"atoms": "Si5–H7", "length_ang": 1.857, "bond_order": 0.53}]}, {"point": "the products' complex", "molecules": "SiH₃O₄⁻ + SiH₄", "free_energy_at_25_C_kJ_per_mol": {"ωB97M-V": -150.6, "PBE0-D3(BJ)": -130.9, "r²SCAN-D4": -146.9, "LC-ωPBE-D3(BJ)": -135.7, "CCSD(T)": -148.0, "ωB97M-V in C-PCM": -162.6}, "energy_without_thermal_terms_by_ωB97M-V_kJ_per_mol": -182.5, "centre": "Si2", "centre's_charge": 1.86, "centre's_neighbours": [{"atoms": "Si2–Si5", "group": "SiH₄, which leaves", "length_ang": 4.152, "bond_order": 0, "charge": 0.58}, {"atoms": "Si2–O1", "group": "OH", "length_ang": 1.677, "bond_order": 0.66, "charge": -0.95, "hydrogen_bonds_accepted": 0}, {"atoms": "Si2–O3", "group": "OH", "length_ang": 1.671, "bond_order": 0.67, "charge": -0.94, "hydrogen_bonds_accepted": 0}, {"atoms": "Si2–O4", "group": "O", "length_ang": 1.567, "bond_order": 1.1, "charge": -1.23, "hydrogen_bonds_accepted": 0}, {"atoms": "Si2–O6", "group": "OH", "length_ang": 1.672, "bond_order": 0.67, "charge": -0.94, "hydrogen_bonds_accepted": 0}]}], "barrier": {"at_25_C_kJ_per_mol": {"ωB97M-V": 52.7, "PBE0-D3(BJ)": 59.1, "r²SCAN-D4": 57.9, "LC-ωPBE-D3(BJ)": 56.2, "CCSD(T)": 57.6, "ωB97M-V in C-PCM": 49.8}, "range_over_the_methods_kJ_per_mol": 9.3, "that_range_as_percent_of_ωB97M-V's_barrier": 18, "by_ωB97M-V_it_runs": "from the reactants' complex to saddle 1", "its_parts_by_ωB97M-V_kJ_per_mol": {"energy_in_a_vacuum": 21.6, "the_continuum": 26.1, "zero_point_energy": -0.1, "thermal_enthalpy": -3.6, "minus_T_times_entropy": 8.7}, "the_same_rise_by_the_structures'_B3LYP-D4_kJ_per_mol": 64.4}, "rates": [{"celsius": 25, "barrier_by_ωB97M-V_kJ_per_mol": 52.7, "log10_of_the_rate_per_second_with_1_mol_per_L_of_etchant": {"ωB97M-V": 3.6, "PBE0-D3(BJ)": 2.4, "r²SCAN-D4": 2.6, "LC-ωPBE-D3(BJ)": 2.9, "CCSD(T)": 2.7, "ωB97M-V in C-PCM": 4.1}, "log10_of_the_dilute_rate_constant_from_the_separate_reactants_by_ωB97M-V_L_per_mol_s": "so high that the reactants' meeting would limit it"}, {"celsius": 80, "barrier_by_ωB97M-V_kJ_per_mol": 53.9, "log10_of_the_rate_per_second_with_1_mol_per_L_of_etchant": {"ωB97M-V": 4.9, "PBE0-D3(BJ)": 4.0, "r²SCAN-D4": 4.1, "LC-ωPBE-D3(BJ)": 4.4, "CCSD(T)": 4.2, "ωB97M-V in C-PCM": 5.3}}], "net_reaction": {"about": "That bond's reaction with the neutral reagent, between separate molecules in the continuum with no explicit water, each at 1 mol/L but for water, which is pure. Against eight measured equilibria, ωB97M-V's net reactions are 28 kJ/mol (109%) too favourable for the four in which HF replaces a borate's OH, and 6 (47%) off on average for the rest.", "smiles": "O + O[Si](O)(O)[SiH3] >> O[Si](O)(O)O + [SiH4]", "free_energy_at_25_C_kJ_per_mol": {"ωB97M-V": -129.6, "PBE0-D3(BJ)": -109.9, "r²SCAN-D4": -124.5, "LC-ωPBE-D3(BJ)": -115.9, "CCSD(T)": -125.7, "ωB97M-V in C-PCM": -133.7}, "energy_without_thermal_terms_by_ωB97M-V_kJ_per_mol": -115.5}, "starts_in_the_search": 13904, "series": ["Si–SiH₃, with OH or SiH₃ on the centre, in which what changes is the number of SiH₃ groups on the centre", "Si–SiH₃, with H or OH on the centre, in which what changes is the number of OH groups on the centre", "Si–SiH₃, with OH or F on the centre, in which what changes is the number of F groups on the centre", "M(OH)₃–M′H₃, in which what changes is the elements M and M′", "Si(OH)₃ bound to a larger piece of Si or SiGe, in which what changes is the group that leaves", "Si(OH)₃ bound to a substituted Si, in which what changes is the group that leaves", "Si(OH)₃ bound to a dopant, in which what changes is the group that leaves", "Si(OH)₃–SiH₃ with each etchant"], "structures_ang": {"the separate cluster": ["O -1.732 -1.015 0.006", "Si -0.203 -0.495 -0.323", "O 0.936 -1.598 0.124", "O -0.298 -0.325 -1.960", "Si 0.374 1.481 0.791", "H -1.951 -1.254 0.920", "H 0.886 -2.505 -0.220", "H 0.492 -0.037 -2.441", "H 0.319 1.281 2.263", "H -0.574 2.564 0.421", "H 1.750 1.904 0.418"], "the reactants' complex": ["O 2.190 1.286 -0.180", "Si 1.058 0.124 0.243", "O 1.557 -0.112 1.827", "O 1.040 -1.171 -0.664", "Si -1.064 1.151 0.301", "O -1.224 -2.110 -1.602", "H 2.195 1.545 -1.113", "H 1.112 -0.828 2.303", "H -0.363 -1.747 -1.220", "H -2.104 0.244 0.869", "H -1.090 2.394 1.127", "H -1.536 1.537 -1.061", "H -1.771 -2.313 -0.829"], "saddle 1": ["O 0.587 -1.689 1.477", "Si 0.204 -0.241 0.721", "O 1.585 0.659 0.962", "O -1.109 0.283 1.600", "Si -0.221 -0.892 -1.476", "O -0.344 1.953 -0.236", "H 0.807 -1.647 2.420", "H 1.391 1.519 0.532", "H -1.352 1.132 1.171", "H -0.049 -2.357 -1.706", "H 0.693 -0.199 -2.424", "H -1.617 -0.557 -1.869", "H -0.576 2.037 -1.172"], "intermediate 1": ["O 1.293 0.309 1.492", "Si 0.011 0.398 0.368", "O 0.919 1.457 -0.741", "O -1.150 1.630 0.572", "Si -0.115 -1.229 -1.351", "O -0.998 -0.647 1.420", "H 2.081 0.765 1.164", "H 0.941 2.383 -0.451", "H -1.839 1.371 1.201", "H 0.867 -1.124 -2.474", "H 0.020 -2.628 -0.834", "H -1.461 -1.199 -2.008", "H -0.569 -1.485 1.642"], "saddle 2": ["O -1.185 -0.961 1.081", "Si 0.230 -0.063 0.991", "O 1.679 -0.798 0.588", "O 0.589 -0.152 2.652", "Si -0.249 0.024 -1.832", "O 0.088 1.609 0.941", "H -1.636 -1.062 0.230", "H 1.808 -0.904 -0.365", "H -0.095 0.218 3.226", "H 0.839 -0.526 -2.734", "H -0.465 1.382 -2.471", "H -1.453 -0.722 -2.375", "H -0.150 1.955 0.069"], "intermediate 2": ["O 0.045 1.344 -0.582", "Si 1.478 0.606 -0.295", "O 2.429 0.561 -1.628", "O 2.433 1.460 0.727", "Si -2.289 -0.900 0.437", "O 1.149 -0.894 0.282", "H -0.731 0.765 -0.320", "H 2.084 0.118 -2.417", "H 2.106 1.616 1.626", "H -3.152 -0.289 1.534", "H -3.357 -0.988 -0.645", "H -2.365 -2.348 0.907", "H 0.170 -1.050 0.374"], "saddle 3": ["O 0.520 -0.092 1.062", "Si -0.637 -1.102 0.616", "O -0.242 -2.121 -0.625", "O -1.048 -1.973 1.964", "Si 1.384 2.096 -0.923", "O -1.976 -0.385 -0.036", "H 0.868 0.771 0.271", "H 0.577 -2.628 -0.532", "H -1.733 -2.651 1.858", "H 0.872 1.955 -2.342", "H 0.957 3.518 -0.620", "H 2.862 2.306 -1.185", "H -2.403 0.306 0.491"], "the products' complex": ["O -1.156 1.222 -0.435", "Si 0.250 0.883 -1.286", "O 0.299 1.907 -2.606", "O 1.565 0.984 -0.439", "Si 0.189 -1.372 2.200", "O -0.105 -0.590 -1.991", "H -1.057 1.875 0.272", "H -0.497 1.932 -3.157", "H -0.234 -1.329 -1.379", "H 1.671 -1.347 2.209", "H -0.288 -2.315 3.244", "H -0.340 -0.018 2.490", "H -0.296 -1.831 0.876"]}, "run_times": ["search by a learned potential (OrbMol-v2) plus a model of solvation, 2 runs (11 to 13 atoms): 36 to 1,006 s each on 16 vCPUs (AMD EPYC).", "convergence of saddles, with the descents to their ends, by B3LYP-D4 in C-PCM water, in PySCF, 3 runs (13 atoms): 308 to 356 s each on 4 vCPUs (AMD EPYC, Intel Xeon).", "relaxation of the lowest candidates by B3LYP-D4 in C-PCM water, in PySCF, 9 runs (2 to 13 atoms): 13 to 249 s each on 4 vCPUs (AMD EPYC, Intel Xeon).", "vibrations by B3LYP-D4 in C-PCM water, in PySCF, 12 runs (2 to 13 atoms): 4 to 292 s each on 4 vCPUs (AMD EPYC, Intel Xeon).", "search by a learned potential (OrbMol-v2) plus a model of solvation, 4 runs (2 to 9 atoms): 10 to 208 s each on 4 vCPUs (AMD EPYC).", "def2-TZVPD single points in PySCF, in four functionals in SMD water, and in ωB97M-V also in C-PCM and a vacuum, 12 runs (2 to 13 atoms): 11 to 195 s each on 4 vCPUs (AMD EPYC, Intel Xeon)."]}